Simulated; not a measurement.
{"formula": "KCdPuBr6", "space_group": "P-31c", "property": "magnetic ordering temperature, exchange couplings and magnons", "method": {"name": "r²SCAN+U (U = 1 eV on Pu) fit to collinear orders' energies, with a classical Monte Carlo", "program": "The DFT code and UppASD 6.0.2", "known_error": "Our tests had too few crystals with such spins to give its error."}, "notes": ["These values belong to the calculated collinear order, which may well not be the real one, and another order would have others.", "The couplings are from the energies of collinear orders, with the relaxed crystal held. 9 runs were made, in cells of up to 36 atoms. The k-meshes have 9 to 18 points. The order's distortion, which is averaged out of the structure, is left out of these runs too. It lowers the calculated order, so the model can understate that order's stability and its ordering temperature.", "The Curie–Weiss temperature is much rougher than an ordering temperature, and can have the wrong sign where couplings compete.", "With the same couplings, quantum spins S would have mean-field and Curie–Weiss temperatures (S + 1)/S times as large as these classical ones.", "With a U the couplings and magnons may still be too strong. Classical spins order too low, which can hide that in the temperature.", "The remaining notes are on the crystal's structure and ground state.", "With spin–orbit coupling a gap in r²SCAN+U is usually too narrow, so it needn't be nearer the real one than the gap without.", "r²SCAN+U can choose the wrong magnetic order, or give one to a crystal that really has none."], "caution": "Some of these results are doubtful; see the notes after them.", "values": {"curie_temperature_K": null}, "structure": {"cell": {"a": 7.335, "c": 14.202}, "sites": [["K", "2b", 0, 0, 0], ["Cd", "2c", "1/3", "2/3", 0.25], ["Pu", "2d", "2/3", "1/3", 0.25], ["Br", "12i", 0.0106, 0.3705, 0.1359]], "relaxed_in": "r²SCAN+U (U = 1 eV on Pu)", "starting_structure": "a calculated one from the Alexandria database"}, "ground_state": {"method": "r²SCAN+U", "program": "dft", "energy_above_hull_meV_per_atom": 23, "magnetic_order": "ferromagnetic", "kind_of_order_is_decided_in_this_method": false}, "notes_on_the_results": {"notes": ["Because of the f moments of Pu, none of the figures below is given as a value.", "They are fitted to E = −Σ J e·e over pairs of unit vectors, so a positive J favours parallel spins. There are 2 couplings, out to 8.3 Å, which take in those of longer bonds. Of the couplings, 1 is too small to tell from none, and taken as none. The fit misses the energies by 0.00 meV per spin, where those energies span 0.06 meV per spin. The spins are Pu 5.0 μB, by the orders' net moments. Spin–orbit coupling is left out, and the functional describes the f moments of Pu badly, so what follows may be far from the truth.", "The chief couplings in meV, each with the first atom's number of such neighbours: Pu–Pu +0.01 (6 at 7.34 Å).", "All of one atom's couplings add up to: Pu +0.09 meV.", "In the model this order is stable against every small turn, so no spiral, canting or other order lies lower.", "In a classical Monte Carlo (UppASD) it orders at 0.17 K, against 0.35 K in mean field. In one direction its order has next to no stiffness, since its layers or chains are hardly coupled or since couplings cancel, and a lone layer or chain of such spins never quite orders. So the Monte Carlo's figure is only an estimate: the temperature at which the order spreads across the finite sample that was simulated, or across one of its layers. Whether and where the real crystal orders would depend on its anisotropy and on quantum fluctuations, which are left out. The Curie–Weiss temperature is +0.35 K for these classical spins.", "Magnons, by UppASD's linear spin-wave theory without anisotropy: their band is 0.05 meV wide, and some spins twist almost freely, at least in one direction, so no stiffness is given for the long waves.", "The remaining notes are on the crystal's structure and ground state.", "The ground state's moments on plutonium are the spins alone, without the orbital moments that spin–orbit coupling brings. The real moments on plutonium, and their order, may be quite different, or they may vanish.", "The magnetic order is undecided, since the lowest states are too close to rank with confidence. The spins lie 7.3 Å or more apart and hardly couple, so they would be paramagnetic at all but the lowest temperatures.", "An order of the f orbitals strains the crystal by up to 0.2% and shifts atoms by up to 0.02 Å, which is averaged out in the structure that is given."]}, "run_times": {"this_property": ["r²SCAN+U single point, 2 runs (18 atoms, 18 k-points, spin-polarised): 2.5 to 3.5 min each on 4 vCPUs (Intel Xeon).", "r²SCAN+U single point, 7 runs (36 atoms, spin-polarised): from 58 s to 3.4 min (both of those: 9 k-points) on 16 vCPUs, summing to 14 min.", "UppASD, classical Heisenberg Monte Carlo temperature scan with the model's ground state and spin waves (2 spins and 6 couplings per cell, supercells of some thousands of spins): 19 s on 16 vCPUs (Intel Xeon).", "Together these used 4.3 vCPU-hours."]}}